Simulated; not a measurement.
{"formula": "Ba2Gd2Si4O13", "space_group": "C2/c", "property": "relaxed structure and formation energy", "method": {"name": "r²SCAN", "program": "dft", "known_error": "On oxides and halides in our tests, it missed measured formation enthalpies by 0.07 eV per atom and volumes by 1% on average. Its competing phases and elements may have used one too. Put on one zero, their energies agreed within 0.13 meV per atom in nine of ten, but about one magnetic run in fifty ended in another state."}, "notes": ["A learned potential took the relaxation's first steps, and DFT finished it. No distortion of lower symmetry was looked for, except any that an order of spins or orbitals brings, so the crystal may be unstable against one.", "The hull is built from a list of measured and predicted phases of these elements, in the same method. Most of those were relaxed by a learned potential and then loosely by DFT, which in a few left the potential's cell as it was.", "A label such as Si1 counts that element's sites, in the structure's order.", "Our list of phases has no other structure of this formula, so none was compared.", "The gap in r²SCAN is typically 20 to 30% too narrow, by our tests.", "r²SCAN can choose the wrong magnetic order, or give one to a crystal that really has none."], "caution": "Some of these results are doubtful; see the notes after them.", "values": {"formation_energy_eV_per_atom": -3.372, "energy_above_hull_meV_per_atom": 0, "cohesive_energy_eV_per_atom": 6.6, "band_gap_eV": 4.98, "gap_is_direct": false, "least_direct_gap_eV": 5.0, "density_g_per_cm3": 5.25, "volume_Å3_per_atom": 13.69, "magnetic_order": "antiferromagnetic", "kind_of_order_is_decided_in_this_method": false, "net_moment_μB_per_formula_unit": 0.0, "dimensions_of_bonding": 3, "is_polar": false, "nearest_neighbours_Å": {"Si–O": 1.59, "Gd–O": 2.29, "Ba–O": 2.67}, "neighbours": {"Ba": "10 O at 2.67 to 3.34 Å [1 more O at 3.67 Å]", "Gd": "7 O at 2.29 to 2.63 Å [1 more O at 3.36 Å]", "Si1 and Si2": "4 O at 1.59 to 1.69 Å [SiO₄ tetrahedron, angles 103 to 118°]", "O1": "2 Si at 1.65 Å (143° apart) and 2 Ba at 2.90 Å", "O2": "2 Si at 1.67 and 1.69 Å (125° apart), 1 Gd at 2.63 Å and 1 Ba at 3.05 Å", "O3": "1 Si at 1.64 Å, 2 Gd at 2.30 and 2.49 Å and 1 Ba at 2.96 Å", "O4 and O7": "1 Si at 1.59 to 1.62 Å, 1 Gd at 2.29 to 2.33 Å and 2 Ba (1 at 2.71 to 2.81 and 1 at 3.08 to 3.34 Å)", "O5": "1 Si at 1.60 Å, 1 Gd at 2.29 Å and 1 Ba at 2.84 Å", "O6": "1 Si at 1.60 Å, 1 Gd at 2.38 Å and 2 Ba at 2.67 and 2.84 Å"}, "shortest_distances_of_other_pairs_Å": {"Si–Si": 2.98, "Gd–Si": 3.16, "Ba–Si": 3.42, "Gd–Gd": 3.64, "Ba–Gd": 3.85}, "lowest_mixture_of_other_formulas": [{"formula": "BaGd2Si3O10", "space_group": "P2_1/m", "share_of_atoms": 0.762, "formation_energy_eV_per_atom": -3.392, "structure_is_from": "the Materials Project"}, {"formula": "BaSiO3", "space_group": "C2/c", "share_of_atoms": 0.238, "formation_energy_eV_per_atom": -3.243, "structure_is_from": "the Materials Project"}], "energy_above_that_mixture_meV_per_atom": -15}, "measured": ["Measured at an unlisted temperature: a = 12.896 Å, b = 5.212 Å, c = 17.549 Å and β = 104.08° (Wierzbicka-Wieczorek et al., Acta Crystallographica C, 2010; COD 2017571). The relaxed volume is 0.5% larger. In the measured cell, the relaxed fractional coordinates put every atom within 0.02 Å of its measured place.", "Measured: volume 13.62 Å³/atom (293 K, diffraction)."], "structure": {"cell": {"a": 12.919, "b": 5.228, "c": 17.552, "beta": 104.08}, "sites": [["Ba", "8f", 0.1627, 0.0036, 0.3331], ["Gd", "8f", 0.1144, 0.0108, 0.5845], ["Si", "8f", 0.0623, 0.4541, 0.1836], ["Si", "8f", 0.1186, 0.4667, 0.9566], ["O", "4e", 0, 0.3549, 0.25], ["O", "8f", 0.0188, 0.3566, 0.4004], ["O", "8f", 0.071, 0.178, 0.9622], ["O", "8f", 0.0813, 0.2445, 0.6892], ["O", "8f", 0.1572, 0.4006, 0.5411], ["O", "8f", 0.1647, 0.2727, 0.1932], ["O", "8f", 0.2063, 0.4579, 0.9043]], "relaxed_in": "r²SCAN", "before_relaxation": {"source": "a measured one from the Crystallography Open Database", "space_group": "C2/c", "cell": {"a": 12.896, "b": 5.212, "c": 17.549, "beta": 104.08}, "sites": [["Ba", "8f", 0.1622, 0.005, 0.3329], ["Gd", "8f", 0.1143, 0.0095, 0.5845], ["Si", "8f", 0.0625, 0.4554, 0.184], ["Si", "8f", 0.1186, 0.4666, 0.9565], ["O", "4e", 0, 0.3555, 0.25], ["O", "8f", 0.0187, 0.3573, 0.4001], ["O", "8f", 0.071, 0.1759, 0.9618], ["O", "8f", 0.0804, 0.2428, 0.6891], ["O", "8f", 0.1569, 0.4021, 0.5408], ["O", "8f", 0.1652, 0.2743, 0.1937], ["O", "8f", 0.2058, 0.4584, 0.9034]]}}, "notes_on_the_results": {"notes": ["The lowest orders that were compared lie within 1 meV per magnetic atom of each other, so in this method the crystal would order only below about 10 K, if at all, unless other pairs of spins couple more strongly.", "Through its 10 O, Ba shares faces with 1 Ba and 1 Gd, edges with 3 Gd and 4 Si, and corners with 4 Ba, 1 Gd and 4 Si. Through its 7 O, Gd shares a face with 1 Ba, edges with 3 Ba, 1 Gd and 1 Si, and corners with 1 Ba and 6 Si. Through its 4 O, Si1 shares edges with 2 Ba and 1 Gd, and corners with 3 Ba, 1 Gd and 2 Si (Si–O–Si 125 to 143°). Through its 4 O, Si2 shares edges with 2 Ba, and corners with 1 Ba, 5 Gd and 1 Si (Si–O–Si 125°).", "The formation energy is relative to bcc Ba, ferromagnetic hcp Gd, diamond Si and O₂ molecules.", "The relaxed crystal is itself among the listed phases, one from the Materials Project, and the Materials Project or the COD lists a sample in its space group.", "The magnetic order is undecided, since the lowest states are too close to rank with confidence.", "The band gap is indirect, from Γ to the zone-boundary point k = (0.5, 0.5, 0). The least direct gap lies at Γ. Here k is in the reciprocal axes of the conventional cell."]}, "run_times": {"relaxation_and_ground_state": ["The learned potential PET-OMat, first guess at the structure, which DFT may not use (42 atoms): 11 s on 4 vCPUs (Intel Xeon).", "r²SCAN single point, 18 runs (spin-polarised): from 16 s (42 atoms, 24 k-points, light settings) to 2.3 min (42 atoms, 80 k-points) on 16 vCPUs (AMD EPYC), summing to 11 min.", "r²SCAN relaxation (42 atoms, 25 k-points, spin-polarised, 6 steps): 37 s on 16 vCPUs (AMD EPYC).", "r²SCAN single point with band energies, 2 runs (42 atoms, 80 k-points, spin-polarised): 2.1 min (bands at 28 k-points) and 2.7 min (bands at 48 k-points) on 16 vCPUs (AMD EPYC).", "Together these used 4.4 vCPU-hours."]}}